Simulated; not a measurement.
{"formula": "CaMg4Au5", "space_group": "P4/mmm", "property": "Bader charges", "method": {"name": "r²SCAN, with Bader's analysis of the density", "program": "our DFT code", "known_error": "In our tests on over 100 crystals, our DFT code's and VASP's mean charges of an element differed by 0.01 e in the median, and by about 0.3 e at most, in perchlorates, where our DFT code's match a calculation with all the electrons."}, "notes": ["Sites are numbered by element in the order of the structure's list, and are given only where an element's atoms differ by 0.05 e or more.", "A Bader charge is not an oxidation state: in a salt it's usually smaller, and in an alloy it also counts how the atoms share the space.", "Our own script averages the atoms' charges, and gives any maximum of the density on a bond between two like atoms of a non-metal or metalloid to those atoms.", "Electrons between the atoms, as in an electride, count as an atom's unless the density has a maximum there.", "The values leave out spin–orbit coupling."], "values": {"mean_charges_e": {"Ca": 1.38, "Mg": 1.62, "Au": -1.57}, "charges_of_unlike_sites_e": {"Au1": -1.64, "Au2": -1.48, "Au3": -1.62}, "mean_basin_volumes_Å3": {"Ca": 13.4, "Mg": 5.8, "Au": 30.0}}, "structure": {"cell": {"a": 3.35, "c": 16.599}, "sites": [["Ca", "1a", 0, 0, 0], ["Mg", "2g", 0, 0, 0.2147], ["Mg", "2g", 0, 0, 0.4054], ["Au", "1d", 0.5, 0.5, 0.5], ["Au", "2h", 0.5, 0.5, 0.1227], ["Au", "2h", 0.5, 0.5, 0.3105]], "relaxed_in": "r²SCAN", "starting_structure": "a calculated one from the Alexandria database"}, "ground_state": {"method": "r²SCAN", "program": "our DFT code", "energy_above_hull_meV_per_atom": 15, "magnetic_order": "none"}, "run_times": {"this_property": ["Our DFT code, r²SCAN single point with Bader charges (10 atoms, 484 k-points): 21 s on 4 vCPUs (AMD EPYC)."]}}